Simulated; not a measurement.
{"formula": "CoMn2Te4", "space_group": "C2/m", "property": "magnetic moments under pressure", "method": {"name": "r²SCAN, from cells of slightly less and more volume with the shape and atoms relaxed, at 0 K", "program": "dft", "known_error": "In our tests of r²SCAN on three strongly magnetic metals, the net moment's fall with pressure was within 12% of the measured one in two of them, but three times too small in YFe₂, and in 29 crystals whose d ln m/d ln V was 1 or more, another meta-GGA found no magnetic order in half, and typically differed by a factor of two in the rest."}, "notes": ["The values leave out spin–orbit coupling.", "The remaining notes are on the crystal's structure and ground state.", "r²SCAN can give a metal moments that are too large, or that the real one lacks, and can choose the wrong order."], "structure": {"cell": {"a": 13.463, "b": 4.095, "c": 6.984, "beta": 120.92}, "sites": [["Co", "2a", 0, 0, 0], ["Mn", "4i", 0.2539, 0, 0.2702], ["Te", "4i", 0.1128, 0, 0.4479], ["Te", "4i", 0.3767, 0, 0.0387]], "relaxed_in": "r²SCAN", "starting_structure": "a calculated one from the Alexandria database"}, "values": {"log_moment_slope_with_log_volume": 0.53, "hydrostatic_bulk_modulus_GPa": 56.7}, "ground_state": {"method": "r²SCAN", "program": "dft", "energy_above_hull_meV_per_atom": 85, "magnetic_order": "ferromagnetic"}, "notes_on_the_results": {"notes": ["With 2% less and more volume (steps of 0.02 in ln V), and the shape and atoms relaxed, in the same magnetic order, the pressure changes by +1.19 and −1.08 GPa, which is a bulk modulus of 56.7 GPa. Each 1% of volume changes a by 0.37%, b by 0.28% and c by 0.34%, and the angles too.", "The integral of the spin density's size, which is 1.56 μB per atom, changes by −1.07% when squeezed and by +1.06% when stretched, so d ln m/d ln V is 0.53. The net moment changes by −0.003 and +0.004 μB per formula unit."]}, "run_times": {"this_property": ["r²SCAN relaxation in a fixed cell, 7 runs (7 atoms, 560 k-points, spin-polarised): from 51 s (3 steps) to 2.1 min (4 steps) on 16 vCPUs (Intel Xeon), summing to 9.1 min."]}}